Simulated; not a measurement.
{"formula": "C16H14O4", "space_group": "P-1", "property": "relaxed structure and formation energy", "method": {"name": "r²SCAN+rVV10", "program": "dft", "known_error": "On molecular and organic crystals with hydrogen in our tests, none with a Hubbard U, it put 14 formation energies 0.1 eV per atom below their measured enthalpies, and made volumes 5% too small, on average. Its competing phases and elements may have used any of our builds. Put on one zero, their energies agreed within 0.13 meV per atom in nine of ten, but about one magnetic run in fifty ended in another state."}, "notes": ["The hull is built from a list of measured and predicted phases of these elements, in the same method. Most of those were relaxed by a learned potential and then loosely by DFT, which in a few left the potential's cell as it was.", "The formation energy leaves out zero-point energy, which matters with so much hydrogen.", "The cohesive energy is relative to free atoms, and not to free molecules.", "An organic compound can lie far above the hull and still keep, since its bonds change only over high barriers.", "The groups are judged by their atoms' distances, and leave out bonds to metals.", "A label such as C1 counts that element's sites, in the structure's order.", "The formation energy is relative to graphite, H₂ molecules and O₂ molecules.", "Our list of phases has no other structure of this formula, so none was compared.", "In a crystal of molecules, the gap in r²SCAN+rVV10 was typically 35 to 45% narrower than by G₀W₀ in our tests."], "structure": {"cell": {"a": 6.287, "b": 9.812, "c": 10.338, "alpha": 113.92, "beta": 90.39, "gamma": 97.87}, "sites": [["C", "2i", 0.0106, 0.3693, 0.1088], ["C", "2i", 0.0201, 0.5314, 0.1792], ["C", "2i", 0.0212, 0.7543, 0.6669], ["C", "2i", 0.0548, 0.8469, 0.3206], ["C", "2i", 0.0947, 0.8453, 0.8204], ["C", "2i", 0.1328, 0.2444, 0.6709], ["C", "2i", 0.1491, 0.4023, 0.7387], ["C", "2i", 0.1779, 0.7362, 0.8784], ["C", "2i", 0.1734, 0.6864, 0.5866], ["C", "2i", 0.1997, 0.6258, 0.1659], ["C", "2i", 0.2171, 0.7827, 0.241], ["C", "2i", 0.2885, 0.9659, 0.8318], ["C", "2i", 0.3382, 0.4951, 0.7238], ["C", "2i", 0.3597, 0.6642, 0.7884], ["C", "2i", 0.3879, 0.7175, 0.6654], ["C", "2i", 0.4596, 0.8893, 0.7328], ["H", "2i", 0.0332, 0.1033, 0.1153], ["H", "2i", 0.0691, 0.9683, 0.378], ["H", "2i", 0.1427, 0.2552, 0.3731], ["H", "2i", 0.15, 0.6152, 0.4741], ["H", "2i", 0.2339, 0.0525, 0.8049], ["H", "2i", 0.2421, 0.8053, 0.9881], ["H", "2i", 0.3202, 0.4605, 0.0422], ["H", "2i", 0.3533, 0.0225, 0.9425], ["H", "2i", 0.3631, 0.851, 0.2339], ["H", "2i", 0.4049, 0.2624, 0.6034], ["H", "2i", 0.383, 0.0849, 0.2093], ["H", "2i", 0.479, 0.9279, 0.6476], ["H", "2i", 0.5124, 0.703, 0.8534], ["H", "2i", 0.5069, 0.6588, 0.5975], ["O", "2i", 0.1579, 0.3133, 0.0353], ["O", "2i", 0.2901, 0.177, 0.596], ["O", "2i", 0.357, 0.573, 0.0826], ["O", "2i", 0.4875, 0.4368, 0.6539]], "relaxed_in": "r²SCAN+rVV10", "before_relaxation": {"source": "a measured one from the Crystallography Open Database", "space_group": "P-1", "cell": {"a": 6.41, "b": 9.944, "c": 10.591, "alpha": 113.77, "beta": 90.15, "gamma": 97.77}, "sites": [["C", "2i", 0.0089, 0.3694, 0.1101], ["C", "2i", 0.0223, 0.531, 0.1802], ["C", "2i", 0.0281, 0.7512, 0.6684], ["C", "2i", 0.0637, 0.841, 0.3204], ["C", "2i", 0.0963, 0.8408, 0.8188], ["C", "2i", 0.1212, 0.2471, 0.6694], ["C", "2i", 0.1413, 0.4024, 0.7371], ["C", "2i", 0.1774, 0.7337, 0.8759], ["C", "2i", 0.1785, 0.6864, 0.5913], ["C", "2i", 0.1991, 0.6221, 0.1664], ["C", "2i", 0.2195, 0.7768, 0.2406], ["C", "2i", 0.2846, 0.9607, 0.83], ["C", "2i", 0.3296, 0.4934, 0.7214], ["C", "2i", 0.3554, 0.6612, 0.7872], ["C", "2i", 0.3879, 0.7168, 0.6694], ["C", "2i", 0.4563, 0.8862, 0.7368], ["H", "2i", 0.0206, 0.114, 0.1293], ["H", "2i", 0.0799, 0.9437, 0.3685], ["H", "2i", 0.1083, 0.258, 0.3674], ["H", "2i", 0.1563, 0.6272, 0.4971], ["H", "2i", 0.2379, 0.0336, 0.8014], ["H", "2i", 0.2408, 0.7951, 0.9692], ["H", "2i", 0.3304, 0.4789, 0.0464], ["H", "2i", 0.3414, 0.0115, 0.9251], ["H", "2i", 0.3411, 0.8364, 0.2353], ["H", "2i", 0.3735, 0.2374, 0.5955], ["H", "2i", 0.4117, 0.0906, 0.2086], ["H", "2i", 0.4781, 0.9239, 0.6656], ["H", "2i", 0.4858, 0.6964, 0.8469], ["H", "2i", 0.4936, 0.6673, 0.6078], ["O", "2i", 0.1509, 0.3126, 0.0372], ["O", "2i", 0.2717, 0.1763, 0.5922], ["O", "2i", 0.3545, 0.5699, 0.0832], ["O", "2i", 0.4735, 0.4347, 0.6515]]}}, "values": {"formation_energy_eV_per_atom": -0.233, "energy_above_hull_meV_per_atom": 200, "cohesive_energy_eV_per_atom": 5.16, "band_gap_eV": 2.07, "gap_is_direct": true, "least_direct_gap_eV": 2.07, "density_g_per_cm3": 1.56, "volume_Å3_per_atom": 8.47, "magnetic_order": "none", "covalent_groups_of_non_metals_per_formula_unit": {"C16H14O4": 1}, "dimensions_of_bonding": 0, "is_polar": false, "nearest_neighbours_Å": {"H–O": 1.0, "C–H": 1.08, "C–O": 1.24, "C–C": 1.34}, "neighbours": {"C1, C6, C10 and C13": "1 O at 1.24 to 1.34 Å and 2 C at 1.40 to 1.51 Å", "C2 and C7": "3 C at 1.40 to 1.45 Å", "C3 and C9": "1 H at 1.08 Å and 2 C (1 at 1.34 and 1 at 1.50 Å) (C–C–C 114°)", "C4 and C11": "1 H at 1.08 Å and 2 C at 1.37 to 1.41 Å (C–C–C 120 to 121°)", "C5, C8, C14 and C15": "1 H at 1.09 to 1.10 Å and 3 C at 1.50 to 1.56 Å", "C12 and C16": "2 H at 1.09 to 1.10 Å (106 to 108° apart) and 2 C at 1.54 to 1.55 Å (C–C–C 109°)", "H1, H2, H3, H4, H5, H6, H8, H9, H11, H12, H13 and H14": "1 C at 1.08 to 1.10 Å", "H7 and H10": "1 O at 1.00 to 1.01 Å, facing 1 O at 1.58 to 1.63 Å (O–H···O 148 to 151°)", "O1 and O4": "1 C at 1.24 to 1.25 Å", "O2 and O3": "1 H at 1.00 to 1.01 Å and 1 C at 1.33 to 1.34 Å"}, "lowest_mixture_of_other_formulas": [{"formula": "C", "share_of_atoms": 0.426}, {"formula": "H2O", "space_group": "R-3", "share_of_atoms": 0.353, "formation_energy_eV_per_atom": -1.067, "structure_is_from": "the Materials Project"}, {"formula": "CH4", "space_group": "I-43m", "share_of_atoms": 0.221, "formation_energy_eV_per_atom": -0.258, "structure_is_from": "the Materials Project"}], "energy_above_that_mixture_meV_per_atom": 200}, "measured": ["Measured at an unlisted temperature: a = 6.410 Å, b = 9.944 Å, c = 10.591 Å, α = 113.77°, β = 90.15° and γ = 97.77° (Chem.Commun., 2012; COD 7108454). The relaxed volume is 5.7% smaller. In the measured cell, the relaxed fractional coordinates put every atom but H within 0.13 Å of its measured place, and every H within 0.29 Å. A measured place of H is often rough, above all where it was found with X-rays, which hardly see H and put it too near the atom that it is bonded to."], "notes_on_the_results": {"notes": ["DFT reaches this structure both by itself and after a learned potential has taken the relaxation's first steps. No distortion of lower symmetry was looked for, except any that an order of spins or orbitals brings, so the crystal may be unstable against one.", "Its volume ends 6% smaller than in the measured structure from which it began. The calculation leaves out thermal and zero-point expansion.", "The strongest bonds, judged by their lengths, form separate C₁₆H₁₄O₄ groups, and the shortest contact between those is H–H at 2.11 Å. Between atoms other than H it is O–O at 2.64 Å.", "No moments survive from a start with parallel spins.", "The band gap is direct, at Γ. The valence bands are as high at the zone-boundary point k = (0, 0, 0.5), to within 0.01 eV. Here k is in the reciprocal axes of the conventional cell."]}, "run_times": {"relaxation_and_ground_state": ["The learned potential PET-MAD, first guess at the structure, which DFT may not use (68 atoms): 59 s on 4 vCPUs (AMD EPYC).", "r²SCAN+rVV10 single point, 2 runs (68 atoms, 16 k-points, spin-polarised): 10 to 12 s each on 16 vCPUs (AMD EPYC).", "r²SCAN+rVV10 relaxation, 4 runs (68 atoms): from 12 s (12 k-points, 9 steps) to 35 s (16 k-points, 14 steps) on 16 vCPUs (AMD EPYC), summing to 90 s.", "r²SCAN+rVV10 single point with band energies, 2 runs (68 atoms, 24 k-points): 13 s (bands at 17 k-points) and 15 s (bands at 53 k-points) on 16 vCPUs (AMD EPYC).", "Together these used 41 vCPU-minutes."]}}